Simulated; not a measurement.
{"formula": "MgCu4ZnAl2", "space_group": "P4/mmm", "property": "optical response and colour of a metal", "method": {"name": "r²SCAN", "program": "dft", "known_error": "In our tests on 21 metals, its reflectance near 633 nm missed the measured one by 4 percentage points in the median, but by 19 to 28 in copper, TiN and AuAl₂, and in an earlier test by 38 in VN."}, "notes": ["The spectrum is that of independent particles, without local fields or spin–orbit coupling. The free electrons' damping isn't calculated, but taken as 0.1 eV. The transitions between bands are smeared by 0.1 eV, and their lifetimes, which would smooth peaks and dips, are left out.", "A reflectance is a flat surface's at normal incidence, and the colour is that of its mirror reflection in daylight. They and ε are means over polarisations. The film is free-standing and has that mean ε, and the sunlight is AM1.5G. The sphere is far smaller than the wavelength, and a value for a range is a mean over photon energy.", "r²SCAN puts the filled d bands of Cu too high, so any transitions from them begin too low, in a true metal by some tenths of an eV.", "The lowest plasmon is taken as the first energy at which ε₁ rises through zero with an ε₂ under 2, or under 5 if that zero is sharp. The strongest peak of energy loss can lie far higher. Over 8 eV ε₁ often grazes zero, so the plasmon can be many eV wide, and another zero could have counted. Its energy hasn't been tested against measurement."], "structure": {"cell": {"a": 4.207, "c": 5.977}, "sites": [["Mg", "1a", 0, 0, 0], ["Cu", "4i", 0, 0.5, 0.2605], ["Zn", "1d", 0.5, 0.5, 0.5], ["Al", "1b", 0, 0, 0.5], ["Al", "1c", 0.5, 0.5, 0]], "relaxed_in": "r²SCAN", "starting_structure": "a calculated one from the Open Quantum Materials Database"}, "values": {"unscreened_plasma_energy_of_free_electrons_eV": 7.78, "least_unscreened_plasma_energy_over_polarisations_eV": 7.46, "polarisation_of_plasmon_and_onset": "none, as they are those of the mean ε", "lowest_plasmon_eV": 15.24, "interband_onset_eV": null, "reflectance_percent": {"450 nm": 66, "550 nm": 62, "633 nm": 59, "650 nm": 58}, "permittivity_at_633_nm": {"ε1": 0.54, "ε2": 29}, "interband_ε2": {"0.5 eV": 26, "0.75 eV": 8.1, "1 eV": 5.3, "1.25 eV": 5.7, "1.5 eV": 8.6, "2 eV": 28, "3 eV": 19, "5 eV": 5.4}, "colour_CIELAB": {"L*": 83, "a*": -1, "b*": -4, "C*": 4}, "sunlight_absorbed_by_an_opaque_piece_percent": 30, "daylight_through_a_10_nm_film_percent": 15, "width_of_hyperbolic_range_eV": 0.0, "absorption_of_a_small_sphere_in_water_um2_per_um3": {"400 to 700 nm": 10, "700 to 1350 nm": 6.3}, "mean_interband_ε2_from_800_to_2500_nm": 8.3}, "ground_state": {"method": "r²SCAN", "program": "dft", "energy_above_hull_meV_per_atom": 56, "magnetic_order": "none"}, "notes_on_the_results": {"notes": ["The free electrons' plasma energy is 7.78 eV (7.9 across c and 7.5 along c). The mean ε₁ first rises through zero at 1.54 eV, but with an ε₂ of 12 that is too damped to count as a plasmon. The lowest zero that is sharp, or has little loss, is the plasmon at 15.24 eV.", "Up to 8 eV, the mean ε₂ of the transitions between bands has a local peak of 28 at 2.1 eV. It is already over 1 at 0.3 eV, the lowest energy that is looked at, so no onset is given. A clear window, in which it stays under 1 just above the plasmon, is looked for only where the plasmon lies under 5 eV.", "At 633 nm, by axis, ε is 1.5 + 27i across c and −1.3 + 31i along c. Depending on the polarisation, it reflects 58% across c and 61% along c, a contrast of 3 points.", "Between 0.5 and 5 eV, a small sphere of it in water absorbs with its most prominent peak at 1.48 eV, where its cross-section for each volume is 16 μm² per μm³ and ε is −5.3 + 9.2i for the polarisation that absorbs most. By 5 eV that cross-section has risen further, to 98. The sphere's plasmon needs ε₁ near −3.5 and a small ε₂.", "From 1.92 eV to 2.02 eV, ε₁ is negative for one polarisation and positive for another. But to count as hyperbolic it has to be larger in size than ε₂ in both, and no such range is 0.05 eV wide. Within that stretch it comes nearest at 1.97 eV, where ε is 1.2 + 27i across c and −1.7 + 31i along c."]}, "run_times": {"this_property": ["r²SCAN single point with independent-particle optics (8 atoms, 500 k-points, 87 bands, k·p interpolation between the k-points): 64 s on 4 vCPUs (AMD EPYC)."]}}